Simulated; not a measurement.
{"formula": "CsNaPaS3", "space_group": "P2_1/m", "property": "electric field gradients and quadrupole couplings", "method": {"name": "r²SCAN+rVV10", "program": "dft", "known_error": "In our tests on 74 crystals, none a known magnet or with a U, 83 quadrupole couplings lay typically 10% from the measured ones, but small ones can be far off, and in four salts with nearly degenerate d orbitals Fe's Mössbauer splittings were mostly 1.6 to 3 times too large."}, "notes": ["The gradients are for atoms at rest. Vzz is the tensor's principal value of largest size. A coupling is the size of eQVzz/h, for the isotope's tabulated quadrupole moment Q (Stone, IAEA, INDC(NDS)-0833, 2021). A site's number counts its element's sites in the structure's order.", "Spin–orbit coupling is left out, which can move the gradients at and beside Pa. In our tests it moved some heavy elements' by next to nothing, and Bi's in Bi₂Se₃ by over half.", "The gradients are those of the magnetic state, whose order, uneven filling of the orbitals or slight distortion can give a site a gradient or an asymmetry that the structure's symmetry forbids. Where it makes a site's atoms differ, the largest is given. An NQR line leaves out the hyperfine field of that order, which would split it.", "The remaining notes are on the crystal's structure and ground state.", "Few compounds of Pa have been made, so a missing competing phase is likelier than usual.", "A partly filled 5f shell has several states in r²SCAN, and a calculation can end in one that is up to 0.1 eV per atom above the lowest, with another gap and another ranking of the magnetic orders.", "r²SCAN puts the filled 5f levels of protactinium too high and the empty ones too low, so the real gap may be much wider than r²SCAN's.", "With spin–orbit coupling a gap in r²SCAN+rVV10 is usually too narrow, so it needn't be nearer the real one than the gap without.", "r²SCAN+rVV10 can choose the wrong magnetic order, or give one to a crystal that really has none."], "caution": "The crystal's structure or ground state is in some doubt; see the notes after the results.", "structure": {"cell": {"a": 8.482, "b": 4.201, "c": 10.803, "beta": 104.59}, "sites": [["Cs", "2e", 0.1139, 0.25, 0.168], ["Na", "2e", 0.8283, 0.25, 0.4593], ["Pa", "2e", 0.3852, 0.25, 0.8274], ["S", "2e", 0.0864, 0.25, 0.6774], ["S", "2e", 0.5192, 0.25, 0.2961], ["S", "2e", 0.6857, 0.25, 0.0174]], "relaxed_in": "r²SCAN+rVV10", "starting_structure": "a calculated one from the Alexandria database"}, "values": {"sites": {"Cs": {"Vzz_1e21_V_per_m2": -15.3, "asymmetry": 0.03, "isotope": "133Cs", "quadrupole_coupling_size_MHz": 1.27, "highest_NQR_line_MHz": 0.271}, "Na": {"Vzz_1e21_V_per_m2": -0.97, "asymmetry": 0.73, "Vzz_axis": "towards a neighbouring S", "isotope": "23Na", "quadrupole_coupling_size_MHz": 2.44, "highest_NQR_line_MHz": 1.32}, "Pa": {"Vzz_1e21_V_per_m2": null}, "S1": {"Vzz_1e21_V_per_m2": 1.64, "asymmetry": 0.22, "isotope": "33S", "quadrupole_coupling_size_MHz": 2.75, "highest_NQR_line_MHz": 1.38}, "S2": {"Vzz_1e21_V_per_m2": 0.21, "asymmetry": 0.62, "isotope": "33S", "quadrupole_coupling_size_MHz": 0.36, "highest_NQR_line_MHz": 0.191}, "S3": {"Vzz_1e21_V_per_m2": -0.58, "asymmetry": 0.65, "isotope": "33S", "quadrupole_coupling_size_MHz": 0.975, "highest_NQR_line_MHz": 0.52}}}, "ground_state": {"method": "r²SCAN+rVV10", "program": "dft", "energy_above_hull_meV_per_atom": 70, "magnetic_order": "ferromagnetic", "kind_of_order_is_decided_in_this_method": false}, "notes_on_the_results": {"notes": ["In 10²¹ V/m², Vzz comes out as +16.6 (asymmetry 0.13) at Pa. That isn't given as a value, since the f shell may be partly filled, and this calculation can't be relied on for which of its orbitals are filled.", "The remaining notes are on the crystal's structure and ground state.", "The ground state's moments on protactinium are the spins alone, without the orbital moments that spin–orbit coupling brings. The real moments on protactinium, and their order, may be quite different, or they may vanish.", "The magnetic order is undecided, since the lowest states are too close to rank with confidence."]}, "run_times": {"this_property": ["r²SCAN+rVV10 single point with electric field gradients (12 atoms, 192 k-points, spin-polarised): 94 s on 16 vCPUs (Intel Xeon)."]}}